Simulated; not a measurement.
{"property": "core-level binding energies and their shifts (XPS)", "surface": "bare monoclinic HfO₂(-111)", "species": "B2H6 (diborane), after a reaction on the surface. 1 of its B is bonded to 1 O of the surface; 3 of its H are each bonded to 1 Hf of the surface; 1 of its B is bonded to 1 Hf of the surface. It has rearranged. Within the adsorbate 1 B–H bond opened.", "structure_from": "r²SCAN+rVV10 in our DFT code relaxed it, after a search with a learned potential. That search was for the whole adsorbate and met this product on the way, so other products may lie lower, and the barrier to it wasn't calculated. In that functional it lies at -1.85 eV from the clean slab and the free adsorbate.", "series": ["Core levels of the products of the adsorption of B2H6 on bare oxides, changing the oxide", "Core levels of the products of the adsorption of B2H6 on monoclinic HfO₂(-111), changing how the surface is ended"], "slab": "The slab was cut from the bulk crystal, with 3 trilayers, of which the lowest is held. Its back is bare and relaxed. Here its cell has 72 O, 36 Hf, 2 B and 6 H in all, on 1.31 nm², which makes 0.76 of the added species per nm².", "definition": "A binding energy is the energy that takes one electron out of that atom's core shell, with the other electrons relaxed and the nuclei held, as in the main line of an X-ray photoelectron spectrum (XPS). It counts from the clean face's vacuum level, with the substrate's own lines held where they are on the clean face, as spectra are aligned in practice. A measured spectrum counts from the sample's Fermi level, and so lies several eV lower, so it's the distances between the lines here, the substrate's included, that compare with one. A shift is this line less the other, so that a positive one is a higher binding energy. Its initial-state part is the change in the depth of the shell's Kohn–Sham level without a hole, and its final-state part is the rest, which is negative where the hole is better screened. Satellites, multiplets and vibrations are left out.", "method": "Plane-wave PAW DFT in VASP 6.6.1, in r²SCAN, HSE06 and PBEsol, all on that one structure, with a cutoff of 450 eV, real-space projectors, Gaussian smearing of 0.05 eV, the Γ point, and the Coulomb kernel cut off across the vacuum. The PAW files are O, Hf_sv_GW, B and H. Each energy is the difference of two self-consistent total energies, with and without the hole (ΔSCF). The hole is spherical and has no spin, and the rest of the core is frozen. The runs have no spin. The electron leaves the slab. Our own classical correction turns the thin slab, with a hole in every cell, into a thick solid with one hole. It treats the hole as a charge in a layered dielectric (after Komsa and Pasquarello, Phys. Rev. Lett. 110, 095505, 2013), whose permittivity is the slab's own answer to a field in r²SCAN. With a hole the bands' fillings are held, with few or no empty bands, so VASP's warnings of too few bands and of their order are expected. The energy is minimised until a step gains under 3 meV, or for at most 16 steps (twice, if those still gain over 30), in PBEsol from the ground state's orbitals, and then in each other functional from the last one's. That aims at the state which grows out of the ground state, though where the hole pulls an empty level down, electrons can drift into it. Charges are Bader's, from critic2, and count the hole's own. They're only a rough guide to a shift, since a hole makes its atom's basin swell, and the border between two atoms of one element moves easily. So a species' gain of Bader electrons overstates what the hole draws from the slab, most of all where its atom is bonded to the surface. A bond here is a distance within about 0.4 Å of the sum of two covalent radii.", "scale": "The calculation gives only differences, so each functional is made to match one measured line of each element, which no shift depends on: B 1s at 199.98 eV in BCl3 gas (as given by Beach, 1985); Hf 4f7/2 at 14.2 eV from the Fermi level in hafnium (as given by the X-Ray Data Booklet), with HSE06 made to match r²SCAN on HfCl4 gas instead; O 1s at 539.9 eV in H2O gas (as given by Ozaki et al., 2016). ", "known_errors": "Our lab check was on OH, water and small molecules on oxides, half of them on TiO₂. r²SCAN missed 14 measured shifts between two lines of one element in one sample by 0.30 eV on average, or 11% of their mean size (HSE06 by 0.31 eV and PBEsol by 0.29 eV), and by 1.1 at most, and had the right sign in 14 of the 14 of 0.2 eV or more. It missed 4 distances between lines of unlike elements by 0.34 eV on average, or 0.16% (HSE06 by 0.26 eV and PBEsol by 0.53 eV), and by 0.5 at most. That met our own marks. It had no case like this one, with such a species on this sort of substrate, so these values' errors may be larger. A transition metal's own line in a compound is less sure: r²SCAN missed 6 measured shifts of Ti, Cr, Fe and Co between gases by 0.45 eV on average, or 18% (HSE06 by 0.30 eV). The scale of Hf is set in a metallic crystal, and carries over to other materials less well. On such scales r²SCAN's binding energies of gases were off from measurements by -0.1 to +0.1 eV for Sn, -1.2 to -0.3 eV for Ti, -1.1 to -0.3 eV for Cr, +0.3 to +0.4 eV for Fe and +0.2 to +0.9 eV for Co (at most 0.3%), and no other element was tested. A distance between such a line and another element's has that error too, and shifts between like compounds should be surer. On the molecules by which we chose the PAW files, r²SCAN's shifts differed on average from those of all-electron PySCF, whose whole core relaxes, by 0.10 eV for B (3%; 5 molecules; 0.12 eV in the final-state part alone), 0.04 eV for Hf (2%; 3 molecules; 0.25 eV in the final-state part alone) and 0.03 eV for O (2%; 8 molecules; 0.05 eV in the final-state part alone). In tests on a few insulators and semiconductors, a line moved by 0.03 eV on average and 0.16 at most with the holes twice as far apart, at the same coverage (21 holes, in PBEsol); by 0.03 eV on average and 0.10 at most with a thicker slab (9 holes, in PBEsol); by 0.01 eV on average and 0.08 at most with a finer k-mesh (15 holes, in PBEsol); by 0.03 eV on average and 0.13 at most with a cutoff of 600 eV and exact projectors (9 holes, in r²SCAN). Between our thin slabs of one compound, the distance of the substrate's own lines from each other varies by up to about 0.4 eV (0.7 in SrTiO₃). No shift of a surface species from a free molecule was checked against measurements, and such a one also has the error of the face's vacuum level. The lines are for this coverage, and include the field of the species in the other cells. In three PBEsol tests outside metals, a quarter of the coverage moved a line by 0.14 to 0.37 eV, or 14 to 27% of the species' change to the vacuum level. A line also depends on its structure: bonds 0.02 Å shorter moved one molecule's Hf 4f by 0.22 eV.", "substrate": {"about": "Its own lines are of a hole on one atom near the clean slab's middle, which is only 4 Å under its outermost atoms, moved by their initial-state shifts to the mean of that element's atoms there.", "binding_energy_eV": {"Hf 4f7/2": {"r²SCAN": 21.57, "HSE06": 21.54, "PBEsol": 21.24}, "O 1s": {"r²SCAN": 535.48, "HSE06": 535.48, "PBEsol": 535.65}}, "standard_deviation_of_those_atoms'_levels_in_r²SCAN_eV": {"Hf": 0.1, "O": 0.33}, "electronic_permittivity_in_the_slab's_middle_in_r²SCAN": 4.5, "change_of_the_vacuum_level_from_the_clean_face's_in_r²SCAN_eV": 0.28}, "lines": [{"line": "B 1s", "atom": "B1", "which_is": "B in B2H6, bonded to 3 H, and to O of the surface", "atoms_like_it_with_itself": 1, "bond_lengths_ang": {"H": [1.19, 1.27, 1.44], "surface O": [1.39]}, "height_over_the_clean_face's_outermost_heavy_atom_ang": 1.3, "binding_energy_eV": {"r²SCAN": 195.71, "HSE06": 195.64, "PBEsol": 195.83}, "shifts": [{"from": "free B2H6's B bonded to 4 H and B", "eV": {"r²SCAN": -1.09, "HSE06": -1.0, "PBEsol": -1.18}, "initial-state_part_in_r²SCAN_eV": 0.69, "final-state_part_in_r²SCAN_eV": -1.78}], "in_r²SCAN": {"bader_charge_without_and_with_the_hole_e": [1.97, 0.69], "species'_gain_of_bader_electrons_with_the_hole": 0.52, "correction_for_the_hole's_images_already_included_eV": 2.51}}, {"line": "B 1s", "atom": "B2", "which_is": "B in B2H6, bonded to 4 H, and to Hf of the surface", "atoms_like_it_with_itself": 1, "bond_lengths_ang": {"H": [1.19, 1.2, 1.24, 1.28], "surface Hf": [2.67]}, "height_over_the_clean_face's_outermost_heavy_atom_ang": 1.3, "binding_energy_eV": {"r²SCAN": 193.59, "HSE06": 193.47, "PBEsol": 193.79}, "shifts": [{"from": "free B2H6's B bonded to 4 H and B", "eV": {"r²SCAN": -3.22, "HSE06": -3.17, "PBEsol": -3.22}, "initial-state_part_in_r²SCAN_eV": -1.05, "final-state_part_in_r²SCAN_eV": -2.17}], "in_r²SCAN": {"bader_charge_without_and_with_the_hole_e": [1.75, -0.06], "species'_gain_of_bader_electrons_with_the_hole": 0.23, "correction_for_the_hole's_images_already_included_eV": 2.49}}, {"line": "Hf 4f7/2", "atom": "Hf3", "which_is": "surface Hf bonded to 6 O and 2 H, and to B of the species", "atoms_like_it_with_itself": 1, "bond_lengths_ang": {"O": [2.07, 2.12, 2.14, 2.15, 2.16, 2.22], "H": [2.23, 2.24], "species B": [2.67]}, "height_over_the_clean_face's_outermost_heavy_atom_ang": -1.3, "binding_energy_eV": {"r²SCAN": 21.67, "HSE06": 21.65, "PBEsol": 21.32}, "shifts": [{"from": "the substrate's own line", "eV": {"r²SCAN": 0.11, "HSE06": 0.12, "PBEsol": 0.08}, "initial-state_part_in_r²SCAN_eV": 0.07, "final-state_part_in_r²SCAN_eV": 0.04}], "in_r²SCAN": {"bader_charge_without_and_with_the_hole_e": [2.62, 2.73], "correction_for_the_hole's_images_already_included_eV": 2.21}}, {"line": "O 1s", "atom": "O4", "which_is": "surface O bonded to 2 Hf, and to B of the species", "atoms_like_it_with_itself": 1, "bond_lengths_ang": {"Hf": [2.11, 2.15], "species B": [1.39]}, "height_over_the_clean_face's_outermost_heavy_atom_ang": 0.0, "binding_energy_eV": {"r²SCAN": 536.2, "HSE06": 536.17, "PBEsol": 536.33}, "shifts": [{"from": "the substrate's own line", "eV": {"r²SCAN": 0.71, "HSE06": 0.69, "PBEsol": 0.68}, "initial-state_part_in_r²SCAN_eV": 0.01, "final-state_part_in_r²SCAN_eV": 0.7}], "in_r²SCAN": {"bader_charge_without_and_with_the_hole_e": [-1.46, -0.87], "correction_for_the_hole's_images_already_included_eV": 2.35}}, {"line": "Hf 4f7/2", "atom": "Hf5", "which_is": "surface Hf bonded to 6 O and H", "atoms_like_it_with_itself": 1, "bond_lengths_ang": {"O": [2.04, 2.06, 2.12, 2.15, 2.2, 2.24], "H": [2.14]}, "height_over_the_clean_face's_outermost_heavy_atom_ang": -0.9, "binding_energy_eV": {"r²SCAN": 21.64, "HSE06": 21.63, "PBEsol": 21.29}, "shifts": [{"from": "the substrate's own line", "eV": {"r²SCAN": 0.07, "HSE06": 0.09, "PBEsol": 0.05}, "initial-state_part_in_r²SCAN_eV": -0.01, "final-state_part_in_r²SCAN_eV": 0.08}], "in_r²SCAN": {"bader_charge_without_and_with_the_hole_e": [2.62, 2.74], "correction_for_the_hole's_images_already_included_eV": 2.23}}], "agreement_of_the_functionals": {"shifts_whose_sign_they_agree_on": 3, "shifts_whose_sign_they_disagree_on": 0, "other_shifts_within_0.1_eV_of_zero_in_one_or_more": 2, "their_mean_span": "0.07 eV, or 6% of the shifts' mean size"}, "clean_face's_top_atoms'_binding_energies_in_r²SCAN_eV": ["O bonded to 2 Hf, 0.0 Å deep: 534.35", "Hf bonded to 6 O, 1.4 Å deep: 21.67", "O bonded to 3 Hf, 0.5 Å deep: 535.17", "Hf bonded to 7 O, 1.4 Å deep: 21.33", "O bonded to 4 Hf, 2.2 Å deep: 535.37", "O bonded to 3 Hf, 1.0 Å deep: 535.04", "O bonded to 3 Hf, 2.5 Å deep: 535.28"], "structure": {"about": "In Å, with z along the outward normal. The atoms with lines are numbered, and the rest of the species and the slab's nearest atoms follow.", "cell_ang": [[11.87, 0.0, 0.0], [-4.945, 11.033, 0.0], [0.0, 0.0, 22.0]], "atoms": ["B1 0.00 0.00 0.00", "B2 1.70 1.70 0.00", "Hf3 1.93 2.44 -2.56", "O4 0.33 -0.59 -1.22", "Hf5 -1.37 0.30 -2.19", "H 0.21 -0.54 1.05", "H 0.51 1.33 0.24", "H -1.17 0.49 -0.06", "H 1.55 2.86 -0.40", "H 2.12 0.98 -0.87", "H 2.36 1.66 0.99", "O -0.35 -0.61 -3.70", "O -0.06 1.88 -2.40", "Hf 1.41 -1.49 -2.79", "O -3.09 0.35 -3.42", "O 2.35 0.46 -3.20", "O 3.11 4.02 -3.37", "O 0.77 4.24 -2.42", "O 3.96 2.05 -1.94", "O -2.44 2.17 -1.73", "O 1.54 2.39 -4.74", "O -2.47 -1.61 -1.80", "O 0.17 -3.07 -2.33", "O 3.20 -1.54 -1.73", "Hf 4.41 0.02 -2.42", "Hf 2.69 0.58 -5.28", "Hf -4.34 -1.22 -2.70", "Hf -1.22 3.69 -2.46", "Hf 5.00 3.95 -2.18", "Hf 2.85 3.99 -5.51", "Hf 2.00 5.90 -2.69", "O 3.98 2.15 -5.46", "Hf -4.29 2.28 -2.70"]}, "run_times": ["the ground state of a slab in VASP, in PBEsol and then r²SCAN and then HSE06, with its answer to a field (116 atoms): 2,481 s on 16 vCPUs (AMD EPYC).", "a core hole of a slab in VASP, in PBEsol and then r²SCAN and then HSE06, 5 runs (116 atoms): 1,576 to 2,350 s each on 16 vCPUs (AMD EPYC, Intel Xeon)."]}